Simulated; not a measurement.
{"formula": "RbZnBe3F9", "space_group": "P-6c2", "property": "point defect", "of": {"defect": "interstitial Zn"}, "method": {"name": "r²SCAN supercell at one k-point, searched from several starting structures in PBEsol, corrected for its size, and set against HSE06's band edges", "program": "VASP 6.6.1, with our DFT code for the band edges and the permittivity, and pydefect 0.10.1 for the correction"}, "notes": ["Charges from +2 to 0 were calculated, in a supercell of 84 atoms whose images lie 9.7 Å apart. There, at one mean-value k-point, away from Γ, VASP relaxed seven defect structures with PBEsol, and then, with r²SCAN, the best at each charge that the defect held. A relaxation stops, often at its first step in the second functional, once it is predicted to gain under 4 meV more in the first or 8 meV in the second, and that gain is counted. One that runs out of steps may have up to 50 meV left. The size correction (after Kumagai and Oba) uses a static permittivity of 4.3 to 5.1 by axis.", "The remaining notes are on the crystal's structure and ground state.", "The gap of a halide in r²SCAN is typically 25 to 35% too narrow, by our tests."], "caution": "Some of these results are doubtful; see the notes after them.", "values": {"host_band_gap_eV": 8.8, "stable_charges": [2, 0], "further_charges_may_be_stable": true, "transition_levels": [{"charges": "+2/0", "above_valence_band_eV": 4.79, "below_conduction_band_eV": 4.01}], "formation_energy_with_fermi_level_at_valence_band_top_eV": {"+2": -7.31, "+1": -2.46, "0": 2.28}, "formation_energy_with_fermi_level_in_mid_gap_eV": 1.5, "growth_for_these_energies": {"favours_the_defect": "most", "chemical_potentials_from_elements_at_0_K_eV": {"Zn": 0.0}, "in_equilibrium_with": ["elemental Zn"]}, "opposite_growth": {"chemical_potentials_from_elements_at_0_K_eV": {"Zn": -5.76}, "in_equilibrium_with": ["F₂ gas at 1000 K and 1 bar", "solid BeF₂ from the Materials Project", "solid RbBe₂F₅ from the Materials Project"], "adds_to_formation_energy_eV": 5.76}, "capture_of_a_carrier": {"charge_before": 0, "captures": "hole", "zero_phonon_line_eV": 4.73, "relaxation_energy_eV": 1.6, "mean_phonon_energy_meV": 54, "huang_rhys_factor": 29.9, "classical_barrier_to_nonradiative_capture_eV": 1.53, "emission_peak_if_radiative_eV": 3.13, "emission_width_at_300_K_eV": 0.78}}, "structure": {"cell": {"a": 6.675, "c": 9.674}, "sites": [["Rb", "2a", 0, 0, 0], ["Zn", "2c", "1/3", "2/3", 0], ["Be", "6k", 0.4561, 0.0559, 0.25], ["F", "6k", 0.4249, 0.2766, 0.25], ["F", "12l", 0.0817, 0.4213, 0.1192]], "relaxed_in": "r²SCAN", "starting_structure": "a calculated one from the Materials Project"}, "ground_state": {"method": "r²SCAN", "program": "our DFT code", "energy_above_hull_meV_per_atom": 0, "magnetic_order": "none"}, "notes_on_the_results": {"notes": ["Aligned by the mean electrostatic potential, HSE06's valence-band top lies 1.43 eV below r²SCAN's, and its conduction-band bottom 0.39 eV above r²SCAN's, whose gap is 6.98 eV with the supercell's settings. Unless it is said below, a deep level stays put while those edges move, so its depth changes by that edge's shift.", "The level (+2/0) takes more than one electron at once, but there the charge +1 lies 0.06 eV higher, so near that a negative U isn't shown.", "At a charge of +2, it has 6 F at 2.10 Å, and 12 F atoms have moved 0.6 to 0.8 Å off their sites. At a charge of 0, it has 12 F at 2.85 to 2.96 Å and 6 Be at 3.03 Å.", "At a charge of 0 the defect can capture a hole from the valence-band top, which frees 4.73 eV. The atoms then move, by 6.2 amu^½ Å in mass-weighted distance, and give 1.60 eV to phonons, so the emission peaks at 3.13 eV. Of that relaxation, 0.61 eV is the correction for the cell's size, mostly for the ions' polarisation beyond it. The motion and its forces are only those within the cell. By the forces that set off that motion, the phonons' mean energy is 54 meV, and so the Huang–Rhys factor is 30. That makes the band 0.69 eV wide at half its height in the cold, and 0.78 eV at 300 K. The two states' parabolas cross 1.5 eV up, which is the classical barrier to capture without light. Any error in HSE06's gap passes into these energies. This capture is at the level (+1/0), 4.73 eV above the valence-band top and 4.07 eV below the conduction-band bottom. That isn't among the levels above, since the state at a charge of +1 misses being stable by 0.06 eV where it comes nearest. In that state, with one unpaired electron and 69% of the atoms' spin on one Zn, it has 6 F at 2.51 Å. Stiff modes rule the phonons' mean energy, so the Huang–Rhys factor is a lower bound. The hole is taken from its band's edge, though by this method it first traps itself in this crystal, by 1.62 eV, which would lower the zero-phonon line by as much. In our tests in GaN, this method's emission peaks were 0.15 to 0.9 eV too low.", "No run was made at a negative charge, since the search stops where PBEsol shows no level of the defect's own for more electrons, so such a state isn't ruled out.", "F₂ is taken as no richer than at 1000 K and 1 bar, and all else is at 0 K. With the Fermi level less than 3.65 eV above the valence-band top its energy is below zero, so it would form until it had pushed the Fermi level back.", "The size correction reaches 1.8 eV, so the energy at a charge of +2 is less sure. Each charge's spin was chosen at a k-point that splits degenerate levels, and in PBEsol unless another came close there, so a higher one may be the true one. Only its likeliest places were calculated, so a lower one may have been missed. Only the nearest neighbours are listed, so longer bonds may be left out. HSE06 often makes so wide a gap too narrow, by a few tenths of an eV or, in the widest, by over 2 eV, so levels may lie further from one edge or both than is given, and one just inside the true gap may be missed. The edges' error also passes into the formation energies of charged states, and of those with a shallow or localised carrier."], "on_the_method": {"known_error": "This sort of defect wasn't checked systematically, but donors' levels deeper than 0.1 eV were 0.4 eV from measured ones on average, and anion vacancies' 0.6 eV; formation energies were 0.5 eV off for Schottky and Frenkel pairs, nearly all in halides, and a like calculation of neutral oxygen vacancies was 0.8 eV off."}}, "run_times": {"this_property": ["Our DFT code, r²SCAN single point (28 atoms, 48 k-points): 18 s on 4 vCPUs (Intel Xeon).", "Our DFT code, HSE06 single point with band energies (28 atoms, 18 k-points, bands at 1 k-point): 59 s on 16 vCPUs (Intel Xeon).", "Our DFT code, r²SCAN single point with band energies (28 atoms, 75 k-points, bands at 4 k-points): 26 s on 4 vCPUs (Intel Xeon).", "Our DFT code, r²SCAN DFPT Γ-point phonons, permittivity and Born charges with their ground state (28 atoms, 48 k-points, further k-points of its own for the field's response): 1.8 min on 16 vCPUs (Intel Xeon).", "pydefect, finite-size charge corrections, 9 runs: 2 to 4 s each on 4 vCPUs, summing to 27 s.", "Its runs, timed or not, include those on the perfect crystal, and any on an element, but not those behind its hull of competing phases."]}}